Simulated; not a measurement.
{"material": "A stack of WSe₂, MoSe₂ and WSe₂, from the bottom, stacked as AbA BaB AbA", "series": ["A stack of WSe₂, MoSe₂ and WSe₂, from the bottom: the stacking changes"], "method": "Plane-wave PAW DFT in VASP, with static nuclei and a dipole correction, for a free-standing stack. It's relaxed in r²SCAN+rVV10 at 380 eV and 12×12 k-points, and again in each of rev-vdW-DF2, optB86b-vdW and LDA, on that method's own lattice. The layers are strained to one lattice, at which their tensions cancel, so there is no moiré. HSE06-D3(BJ) gives single points on the r²SCAN+rVV10 structures, at 350 eV and 9×9 k-points. Levels are generalised Kohn–Sham ones, on the mesh and the lines of symmetry, or for HSE06 on its mesh and at the main method's edges and valleys. Spin–orbit coupling is left out unless it's named, and starts with spin were tried in r²SCAN+rVV10. Each layer's type of structure is assumed, and it may never have been made in that form. The stacking is chosen, and keeps its threefold symmetry. It needn't be the lowest. The FFT grids are set by hand, so that compared runs share them, and VASP warns wherever one is under its accurate size.", "definitions": "A stacking's letters are its planes' sites from the bottom, with capitals for the anions and a space between layers. Two layers are parallel if the sites run the same way from the first plane of each to its second. The binding energy is against the layers alone on the same lattice, per area of one interface, and a spacing is between the facing planes of atoms. The potential's step is the electrostatic potential in the vacuum above less that below, and so is positive where the dipole points up. An electron's vacuum level is that much higher below than above. The polarisation is the dipole per area, which is ε₀ times the step. The moved electrons are those that cross the middle of a gap as the layers are put together.", "known_errors": ["Against measurements, r²SCAN+rVV10's mean absolute error, as a share of their mean, is 16% for the steps of BN's and four dichalcogenides' parallel stacks of 2 to 6 layers (chiefly Wang et al., arXiv:2108.07659, and Cao et al., arXiv:2407.20303; 14 values, mostly too low; 18% in changes between like cases, with 13 of 16 the right way; mark met); 0.3% for hexagonal layers' lattice constants, against their bulk crystals' (11 values, mostly too high; 2.2% in changes between like cases, with 53 of 53 the right way; mark met); 1.6% for the distances between layers' middles, against their bulk crystals' (13 values, mostly too high; 3.4% in changes between like cases, with 67 of 67 the right way; mark met). The marks are our own, and were set beforehand.", "r²SCAN+rVV10's steps are 10% off measured ones in bilayers and 20% in thicker stacks, for BN and dichalcogenides. It puts MoS₂'s above those of WS₂, MoSe₂ and WSe₂, where the one study of all four puts it lowest.", "The LDA has no long-range dispersion. Its binding energies in an early sample of bilayers differ from r²SCAN+rVV10's by 34% (144 cases, mostly below, and 50% at worst).", "Band edges and gaps weren't checked against measurements. These methods' gaps, HSE06's included, are usually under a free layer's quasiparticle gap."], "layers": [{"layer": "WSe₂", "structure": "trigonal prismatic (H)", "r²SCAN+rVV10": {"own_lattice_constant_A": 3.303, "strain_percent": -0.01, "size_of_its_own_step_V": 0.0}}, {"layer": "MoSe₂", "structure": "trigonal prismatic (H)", "r²SCAN+rVV10": {"own_lattice_constant_A": 3.302, "strain_percent": 0.02, "size_of_its_own_step_V": 0.0}}], "each_layer_against_the_one_below": ["antiparallel", "antiparallel"], "lattice_constant_A": {"r²SCAN+rVV10": 3.303, "rev-vdW-DF2": 3.297, "optB86b-vdW": 3.295, "LDA": 3.25}, "binding_energy_meV_per_A2": {"r²SCAN+rVV10": 22.19, "LDA": 13.62}, "spacings_from_the_bottom_A": {"r²SCAN+rVV10": [3.261, 3.261], "rev-vdW-DF2": [3.169, 3.169], "optB86b-vdW": [3.181, 3.181], "LDA": [3.06, 3.06]}, "potential's_step_mV": {"r²SCAN+rVV10": 0.0, "rev-vdW-DF2": 0.0, "optB86b-vdW": 0.0, "LDA": 0.0, "HSE06-D3(BJ)": 0.0}, "methods_agree_on_its_sign": "too small to tell", "polarisation_pC_per_m": {"r²SCAN+rVV10": 0.0, "rev-vdW-DF2": 0.0, "optB86b-vdW": 0.0, "LDA": 0.0, "HSE06-D3(BJ)": 0.0}, "electrons_moved_up_across_each_gap_1e12_per_cm2": {"r²SCAN+rVV10": [0.94, -0.94]}, "gap_eV": {"r²SCAN+rVV10": 1.233, "rev-vdW-DF2": 1.066, "rev-vdW-DF2 with spin–orbit coupling": 0.922, "optB86b-vdW": 1.09, "LDA": 0.99, "HSE06": 1.611}, "valence_and_conduction_edges_against_the_vacuum_above_eV": {"r²SCAN+rVV10": [-5.203, -3.971], "rev-vdW-DF2": [-5.204, -4.138], "rev-vdW-DF2 with spin–orbit coupling": [-5.082, -4.16], "optB86b-vdW": [-5.168, -4.078], "LDA": [-5.17, -4.18], "HSE06": [-5.399, -3.788]}, "their_places": {"r²SCAN+rVV10": ["Γ, with 24%, 52% and 24% on the layers from the bottom", "K, with 0%, 100% and 0% on the layers from the bottom"], "rev-vdW-DF2 with spin–orbit coupling": ["K, with 48%, 3% and 48% on the layers from the bottom", "0.53 of the way from Γ to K, with 21%, 57% and 21% on the layers from the bottom"], "HSE06": ["Γ, with 25%, 50% and 25% on the layers from the bottom", "K, with 0%, 100% and 0% on the layers from the bottom"]}, "r²SCAN+rVV10_structure": {"cell_A": [[2.8604, -1.6514, 0.0], [2.8604, 1.6514, 0.0], [0.0, 0.0, 31.0]], "fractional_positions": {"Se": "0.0000 0.0000 0.2336; 0.0000 0.0000 0.3412; 0.3333 0.3333 0.4464; 0.3333 0.3333 0.5536; 0.0000 0.0000 0.6588; 0.0000 0.0000 0.7664", "W": "0.3333 0.3333 0.2874; 0.3333 0.3333 0.7126", "Mo": "0.0000 0.0000 0.5000"}}, "run_times": ["r²SCAN+rVV10 relaxation in VASP, 8 runs (3 atoms): 38 to 112 s each on 8 vCPUs (AMD EPYC).", "r²SCAN+rVV10 relaxation in VASP, 5 runs (3 to 9 atoms): 89 to 480 s each on 16 vCPUs (AMD EPYC, Intel Xeon).", "r²SCAN+rVV10 single point and bands in VASP (9 atoms): 164 s on 16 vCPUs (AMD EPYC).", "rev-vdW-DF2 relaxation in VASP, 11 runs (3 to 9 atoms): 27 to 416 s each on 8 vCPUs (AMD EPYC, Intel Xeon).", "rev-vdW-DF2 single point and bands in VASP (9 atoms): 107 s on 16 vCPUs (AMD EPYC).", "rev-vdW-DF2 single point and bands with spin–orbit coupling in VASP (9 atoms): 414 s on 32 vCPUs (AMD EPYC).", "optB86b-vdW relaxation in VASP, 11 runs (3 to 9 atoms): 34 to 360 s each on 8 vCPUs (AMD EPYC, Intel Xeon).", "optB86b-vdW single point and bands in VASP (9 atoms): 95 s on 16 vCPUs (AMD EPYC).", "LDA relaxation in VASP, 11 runs (3 to 9 atoms): 19 to 256 s each on 8 vCPUs (AMD EPYC).", "LDA single point and bands in VASP (9 atoms): 95 s on 16 vCPUs (AMD EPYC).", "r²SCAN+rVV10 single points with spin in VASP (9 atoms): 581 s on 16 vCPUs (AMD EPYC).", "r²SCAN+rVV10 single points of the layers, together and alone, in VASP (9 atoms): 254 s on 16 vCPUs (AMD EPYC).", "HSE06-D3(BJ) single point in VASP (9 atoms): 1,914 s on 32 vCPUs (Intel Xeon)."]}